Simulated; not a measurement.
{"formula": "K2SnO2", "space_group": "P2_12_12_1", "property": "Pockels effect", "method": {"name": "r²SCAN perturbation theory for χ⁽²⁾, the Raman tensors, the Born charges and the vibrations at Γ, in a clamped cell at 0 K and at low optical frequency", "program": "The DFT code, with our own scripts for combining those by Veithen, Gonze and Ghosez's formula", "known_error": "In our tests on ten bulk crystals with gaps over 1.5 eV in r²SCAN, a main entry was typically 16% from the measured one and 0.6 to 1.3 times it, but three or four times off against films of AlN and GaN, and other entries were rougher."}, "notes": ["r is in Voigt's notation, with x, y and z along a, b and c. Symmetry gives the entries that aren't listed, and all change sign in the inverted crystal.", "Each largest value is over all polarisations of the light and directions of the field. The field's sense, which isn't given, is the one that makes r positive, and its parts' signs follow that.", "A field E changes the refractive index n by −n³rE/2.", "The values leave out spin–orbit coupling.", "The remaining notes are on the crystal's structure and ground state.", "The gap in r²SCAN is typically 20 to 30% too narrow, by our tests."], "structure": {"cell": {"a": 5.574, "b": 7.226, "c": 10.799}, "sites": [["K", "4a", -0.0007, 0.1367, 0.2372], ["K", "4a", 0.0068, 0.1129, 0.9176], ["Sn", "4a", 0.0092, 0.608, 0.94], ["O", "4a", 0.0132, 0.4091, 0.0694], ["O", "4a", 0.1308, 0.3159, 0.4487]], "relaxed_in": "r²SCAN", "starting_structure": "a calculated one from the Materials Cloud three-dimensional crystals database, as copied in the data set Massive Atomic Diversity"}, "values": {"largest_r_pm_per_V": 0.7, "largest_n3r_pm_per_V": 4.7, "largest_n3r_over_the_permittivity_along_the_field_pm_per_V": 0.73, "of_the_largest_r": {"light_polarised": "at θ = 90° from z and φ = 45° from x", "field": "along c", "electrons_part_pm_per_V": 0.66, "ions_part_pm_per_V": 0.04, "clamped_permittivity_along_the_field": 6.47, "vibrations_that_give_most": [{"frequency_cm-1": 134, "part_pm_per_V": 0.27, "kinetic_energy": "85% on K and 12% on Sn"}, {"frequency_cm-1": 323, "part_pm_per_V": -0.25, "kinetic_energy": "92% on O"}, {"frequency_cm-1": 597, "part_pm_per_V": -0.2, "kinetic_energy": "94% on O"}]}, "r_pm_per_V": {"r63": 0.7, "r52": 0.28, "r41": 0.02}, "electrons_parts_pm_per_V": {"r63": 0.66, "r52": 0.7, "r41": 0.68}, "ions_parts_pm_per_V": {"r63": 0.04, "r52": -0.42, "r41": -0.67}, "refractive_indices_for_light_polarised": {"along a": 1.877, "along b": 1.898, "along c": 1.849}}, "ground_state": {"method": "r²SCAN", "program": "dft", "energy_above_hull_meV_per_atom": 0, "magnetic_order": "none"}, "notes_on_the_results": {"notes": ["The electrons' response keeps r²SCAN's own gap, which is about 2.7 eV on its k-mesh, though a mesh can miss the band edges. The cell is clamped, as above its acoustic resonances, so the part that a piezoelectric strain adds is left out.", "The product n³r is largest for about the same light and field as r.", "The ratio of n³r to the clamped permittivity along the field is largest for about the same light and field as r."]}, "run_times": {"this_property": ["r²SCAN DFPT Raman tensors and χ⁽²⁾ with their ground state (20 atoms, 48 k-points, further k-points of its own for the field's response): 2.5 min on 16 vCPUs (Intel Xeon).", "r²SCAN DFPT Γ-point phonons, permittivity and Born charges with their ground state (20 atoms, 36 k-points, further k-points of its own for the field's response): 6 s on one H100 GPU.", "Together these used 41 vCPU-minutes and 6 s of an H100."]}}